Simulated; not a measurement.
{"property": "adsorption energy", "adsorbate": "HBr", "adsorbate_name": "hydrogen bromide", "adsorbate_formula": "HBr", "surface": "bare RuAl(110)", "series": ["Adsorption of the hydrides of Ge, As, Se and Br on bare RuAl(110), changing the element", "Adsorption of the hydrogen halides on bare RuAl(110), changing the halogen", "Adsorption of HBr on bare silicides and aluminides, changing the compound"], "definition": "The energy of the slab with one adsorbate, less those of the relaxed clean slab and the free adsorbate, so that a negative one means binding. It has no zero-point, thermal or spin–orbit term.", "method": "Plane-wave PAW DFT, with a dipole correction and Gaussian smearing of 0.2 eV, extrapolated to none. r²SCAN+rVV10 relaxed the slabs at a cutoff of 570 eV with a shifted 2×2 mesh, and their energies are single points with a Γ-centred 3×3 mesh. rev-vdW-DF2, vdW-DF2 and RPBE each relaxed the lowest structure and its references again, with no search of its own (so a looser form may be lower in it) and with the slab scaled to its own lattice, at 510 eV (570 for vdW-DF2). The free adsorbate is in a box, at Γ with 0.01 eV of smearing. The DFT code's cutoffs are the middle of a smooth edge, and its single points have its search for lower electronic states. The slab's runs have no spin, though r²SCAN+rVV10 would lower the clean one's free energy at this smearing by 0.04 eV by making it magnetic, which is probably an artefact.", "slab": "The slab was cut from the bulk crystal, with 4 atomic layers. The lowest 2 are held at the bulk's places. Its cell has 32 Ru and 32 Al, and one adsorbate on one side, which is 1.00 per nm².", "search": "The learned potential PET-MAD with D3 and another learned potential proposed poses from 208 starts and 24 further moves. DFT took a few steps in 12 trials, and went on to relax 5. The search was for the whole molecule, and didn't look for its reactions, whose products may lie much lower. Starts were put in contact, so a barrier may lie between the gas and a structure here.", "known_errors": "Against 16 measured energies of NH₃ and small organic molecules on Cu, Ag, Au and Pt, r²SCAN+rVV10 failed our check. It missed them by 0.22 eV on average (31% of their mean), always binding too strongly, and changes between like cases by 0.22 eV (42%). The other methods' errors in the energies were 11% in rev-vdW-DF2, 34% in vdW-DF2 and 55% in RPBE (4 cases). None of those adsorbates had Br. Against the RPA on its own structures, on Cu, Ru, Mo and TiN, r²SCAN+rVV10 bound molecules more strongly by 0.42 eV on average (44%, in 38 cases), and atoms and radicals by 0.45 eV (12%, in 17). rev-vdW-DF2 did so by 21% and 13%. In 70 random cases, two searches that were at least as thorough as this one differed by over 0.05 eV in five (by up to 1.2 eV, or about 50%), and in a sixth only one of them found a minimum with the molecule whole. So a lower structure is missed in a few per cent or more. In 25 cases, 1.3 to 2 times the area moved the energy by 0.02 eV on average (1%), and 0.19 at most. On ten metallic faces two more held layers moved CO's and O's energies by 0.06 eV on average (2%), and by 0.13 at most.", "adsorption_energy_eV": {"r²SCAN+rVV10": -0.61, "rev-vdW-DF2": -0.54, "vdW-DF2": -0.3, "RPBE": -0.11}, "agreement": "The 4 functionals agree on the sign. They span 0.50 eV, or 82% of r²SCAN+rVV10's value.", "lower_product_from_another_start": {"about": "So in r²SCAN+rVV10 the whole adsorbate is at best metastable. The barrier to this wasn't calculated and may be high, and other products may lie lower.", "binding": "It is split into Br (bonded to the surface's Al and Ru) and H (bonded to the surface's Ru). Within the adsorbate 1 Br–H bond opened.", "energy_from_the_same_zero_eV": {"r²SCAN+rVV10": -2.71, "rev-vdW-DF2": -2.44, "vdW-DF2": -1.83, "RPBE": -1.86}}, "in_r²SCAN+rVV10": {"geometry": {"about": "A bond here is a distance within 0.4 Å of the sum of two covalent radii, or 0.3 Å with H.", "binding": "Its Br is bonded to 1 Ru of the surface.", "bonds_to_the_surface": {"adsorbate Br to surface Ru": {"ang": [2.63], "bond_index_ICOBI": [0.23]}}, "height_of_its_lowest_Br_over_the_outermost_Al_and_Ru_ang": 2.74, "its_most_changed_bonds_free_and_adsorbed_ang": {"Br–H": [[1.418, 1.436]]}, "largest_move_in_the_slab_but_for_H_ang": {"Ru": 0.11}, "shortest_distance_to_its_periodic_images_ang": 9.55}, "parts_of_the_energy_eV": {"straining_the_slab": 0.04, "straining_the_adsorbate": 0.0, "joining_the_two_in_those_shapes": -0.65}, "rVV10's_term_within_the_whole_eV": -0.19, "bader_charges_e": {"net_on_the_adsorbate's_atoms": 0.04, "at_its_closest_bonds_before_and_after": {"adsorbate Br": [-0.13, -0.09], "surface Ru": [-1.84, -1.7]}}, "dipole_of_the_free_adsorbate_debye": 0.83, "work_function_clean_and_covered_eV": [4.82, 4.32], "d_band_centre_of_the_clean_site_from_the_fermi_level_eV": {"Ru": -0.92}, "vibrations": {"about": "Harmonic and unscaled. The slab is fixed but for atoms bonded to the adsorbate (unless 6.5 or more times as heavy as their partner), so some modes are partly the slab's. The zero-point change is with all of it fixed. The adsorbed list has only modes with over 12% of their kinetic energy on the adsorbate. Modes against the surface are rough, and those under 100 cm⁻¹ aren't listed.", "free_per_cm": [2640], "adsorbed_per_cm": [2451, 419, 128], "change_of_zero_point_energy_on_adsorption_eV": 0.03}, "other_relaxed_structures": [{"binding": "Its Br is bonded to 2 Ru of the surface.", "closest_bonds": ["adsorbate Br to surface Ru, 2.89 Å", "adsorbate Br to surface Ru, 2.89 Å"], "energy_from_the_same_zero_eV": -0.38}], "structure": {"about": "In Å, from the slab's nearest atom, with z along the outward normal.", "cell_ang": [[11.907, 0.0, 0.0], [-5.954, 8.42, 0.0], [0.0, 0.0, 23.0]], "adsorbate": ["Br 0.10 0.00 2.63", "H -1.27 0.04 3.06"], "nearest_atoms_of_the_slab": ["Ru 0.00 0.00 0.00", "Ru -3.00 0.01 -0.12", "Al 1.50 -2.10 -0.12", "Al 1.50 2.10 -0.13", "Al -1.49 2.11 -0.12", "Al -1.50 -2.10 -0.13", "Ru 3.01 0.00 -0.12", "Al -4.47 2.11 -0.10", "Al -4.47 -2.11 -0.11", "Al 1.48 0.00 -2.18"]}}, "as_the_other_functionals_relaxed_it": {"rev-vdW-DF2": {"lattice_longer_by_percent": 0.5, "bond_from_its_Br_to_Ru_ang": 2.65}, "vdW-DF2": {"lattice_longer_by_percent": 2.7, "bond_from_its_Br_to_Ru_ang": 2.95}, "RPBE": {"lattice_longer_by_percent": 1.5, "bond_from_its_Br_to_Ru_ang": 2.74}}, "orbital_levels_from_the_vacuum_eV": {"about": "An empty level within 1.2 eV of the vacuum is left out.", "r²SCAN+rVV10": {"free_adsorbate": {"highest_filled": -7.74}}}, "runs_below": "They are those on the slab with its adsorbate, and any that ran out of memory. The references' had like inputs, and are left out with their warnings. The first steps were stopped after six on purpose, which the DFT code can call a failure.", "run_times": ["relaxations with a learned potential, and not DFT (66 atoms): 19 s on one shared H100.", "search for poses with the learned potential PET-MAD-S 1.6.0 and D3 (66 atoms): 393 s on 16 vCPUs (AMD EPYC).", "r²SCAN+rVV10 first steps from several poses in the DFT code, 4 runs (66 atoms): 167 to 491 s each on 8 vCPUs (AMD EPYC, Intel Xeon).", "r²SCAN+rVV10 relaxation, 2 runs (66 atoms): 111 to 117 s each on 8 vCPUs (AMD EPYC, Intel Xeon).", "r²SCAN+rVV10 forces at displaced structures, for vibrations, in the DFT code (66 atoms): 532 s on 8 vCPUs (AMD EPYC).", "r²SCAN+rVV10 single point, 3 runs (66 atoms): 273 to 438 s each on 8 vCPUs (AMD EPYC, Intel Xeon).", "rev-vdW-DF2 relaxation, 2 runs (66 atoms): 49 to 73 s each on 8 vCPUs (AMD EPYC, Intel Xeon).", "rev-vdW-DF2 single point, 2 runs (66 atoms): 37 to 70 s each on 8 vCPUs (AMD EPYC, Intel Xeon).", "vdW-DF2 relaxation, 2 runs (66 atoms): 88 to 97 s each on 8 vCPUs (AMD EPYC, Intel Xeon).", "vdW-DF2 single point, 2 runs (66 atoms): 47 to 106 s each on 8 vCPUs (AMD EPYC, Intel Xeon).", "RPBE relaxation, 2 runs (66 atoms): 49 to 61 s each on 8 vCPUs (Intel Xeon).", "RPBE single point, 2 runs (66 atoms): 73 to 92 s each on 8 vCPUs (Intel Xeon)."]}